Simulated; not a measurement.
{"formula": "BaMn(PO4)2", "space_group": "P-3", "property": "magnetic ground state among collinear orders", "method": {"name": "r²SCAN+U (U = 1.7 eV on Mn)", "program": "dft", "known_error": "On oxides and halides with a U in our tests, it told rightly whether a magnet has a net moment or is an antiferromagnet in 158 of 184, missed measured ordered moments by 0.3 μB on average, and gave an order to 10 of 11 that really have none. Its competing phases and elements may have used one too. Put on one zero, their energies agreed within 0.13 meV per atom in nine of ten, but about one magnetic run in fifty ended in another state."}, "notes": ["The moments are spins alone, and a site's is that within a sphere whose radius is about 0.4 of its atom's shortest bond.", "In our tests on oxides, the gap in r²SCAN with a U missed measured ones by 0.5 eV on average, and was about as often too wide as too narrow."], "caution": "Some of these results are doubtful; see the notes after them.", "structure": {"cell": {"a": 4.796, "c": 7.639}, "sites": [["Ba", "1a", 0, 0, 0], ["Mn", "1b", 0, 0, 0.5], ["P", "2d", "1/3", "2/3", 0.29], ["O", "2d", "1/3", "2/3", 0.0912], ["O", "6g", 0.0548, 0.3375, 0.3515]], "relaxed_in": "r²SCAN+U (U = 1.7 eV on Mn)", "starting_structure": "a calculated one from the Alexandria database"}, "values": {"magnetic_order": "ferromagnetic", "kind_of_order_is_decided_in_this_method": false, "net_moment_μB_per_formula_unit": 3.0, "magnetisation_T": 0.23, "site_moments_μB": {"Mn": 2.6}, "list_of_orders": [{"order": "spins opposed in none of the Mn–Mn pairs at 4.80 Å and all at 7.64 Å", "energy_meV_per_magnetic_atom": 0.0}, {"order": "parallel spins", "energy_meV_per_magnetic_atom": 0}, {"order": "spins opposed in 2/3 of the Mn–Mn pairs at 4.80 Å and all at 7.64 Å", "energy_meV_per_magnetic_atom": 0.6}, {"order": "spins opposed in 2/3 of the Mn–Mn pairs at 4.80 Å and none at 7.64 Å", "energy_meV_per_magnetic_atom": 0.7}]}, "ground_state": {"method": "r²SCAN+U", "program": "dft", "energy_above_hull_meV_per_atom": 0}, "notes_on_the_results": {"notes": ["By their coarse meshes of k-points, the list's energies can be several meV off.", "The lowest orders that were compared lie within 1 meV per magnetic atom of each other, so in this method the crystal would order only below about 10 K, if at all, unless other pairs of spins couple more strongly.", "The magnetic order is undecided, since the lowest states are too close to rank with confidence. One of them has opposed spins and no net moment, and the values are for another.", "This is the lowest state found from five collinear starts. The list's distances and energies, per Mn, are from rougher runs with fewer k-points, on the structure relaxed from parallel spins. With the full k-points, and relaxed only where that promised a gain, the best other state lies within 0.1 meV per Mn of it. The gap depends on the order: in r²SCAN+U and on the same k-points, another state, with opposed spins and no net moment, has a gap that is 0.06 eV wider. The list leaves out the state without moments, which lies at +3028."]}}